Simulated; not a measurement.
{"material": "amorphous Ge₂₈S₅₆Se₁₆", "nominal_atomic_percent": {"Ge": 28.0, "S": 56.0, "Se": 16.0}, "how_its_cells_were_made": "A learned potential (a NEP) cooled 6 melts of about 100 atoms (starting temperature 1200 K) at 0.7 K/ps, under 0.3 GPa, and another, PET-MAD, annealed them. VASP, in r²SCAN+rVV10 without spin, then relaxed each glass's atoms and volume at 0 K. The melts were cooled under a load, which was chosen to bring six trial glasses near their measured densities. So fast a quench leaves more disorder than a real glass has, and the composition may really crystallise or unmix.", "cell": "Number 2 of 6. One cell's values scatter about the glass's.", "atoms_in_the_cell": {"Ge": 28, "S": 56, "Se": 16}, "structure": {"method": "A learned potential's quench, last relaxed in r²SCAN+rVV10 by our DFT code.", "cubic_cell_side_angstrom": 14.048, "positions_angstrom": {"Ge": [[12.6, 0.05, 1.22], [10.54, 6.39, 1.68], [8.04, 1.26, 2.54], [2.65, 2.41, 9.77], [5.0, 5.74, 6.8], [5.18, 2.98, 2.13], [3.3, 9.38, 2.13], [11.43, 1.06, 12.81], [7.66, 11.13, 7.9], [4.29, 10.88, 8.32], [9.77, 5.44, 4.33], [3.47, 11.73, 13.66], [2.94, 4.41, 4.32], [8.73, 1.3, 10.81], [2.15, 4.11, 1.14], [6.68, 10.25, 13.95], [2.27, 10.92, 10.51], [0.75, 7.69, 10.4], [1.48, 6.14, 13.26], [13.82, 8.05, 7.07], [13.64, 0.86, 8.63], [6.46, 8.86, 6.6], [12.3, 7.02, 12.61], [11.23, 6.58, 7.34], [9.65, 8.85, 13.52], [12.66, 0.87, 5.95], [10.51, 13.46, 8.37], [3.67, 2.78, 7.07]], "S": [[12.41, 2.41, 7.56], [13.18, 6.16, 10.73], [11.93, 8.54, 8.16], [11.15, 1.7, 0.91], [12.34, 13.39, 9.66], [0.67, 4.05, 13.53], [11.49, 2.78, 11.37], [3.75, 1.02, 8.4], [6.03, 1.44, 3.48], [8.55, 4.55, 8.28], [9.15, 3.44, 5.2], [4.18, 9.78, 10.29], [1.77, 7.92, 2.88], [2.5, 6.74, 11.39], [5.66, 3.62, 6.54], [11.75, 5.42, 3.27], [9.5, 11.57, 9.04], [9.72, 13.83, 12.12], [8.52, 6.02, 2.58], [2.26, 11.83, 8.47], [9.77, 2.28, 3.61], [3.27, 5.94, 0.52], [13.06, 1.92, 4.0], [0.71, 1.51, 10.44], [1.11, 4.56, 3.06], [10.38, 12.43, 3.07], [9.21, 1.19, 8.62], [1.59, 7.9, 8.38], [2.37, 4.1, 8.35], [7.48, 6.22, 9.12], [2.69, 2.36, 5.13], [5.88, 12.47, 8.19], [9.77, 7.14, 5.78], [0.03, 0.54, 2.88], [13.97, 7.59, 13.99], [7.82, 10.43, 5.75], [2.41, 12.64, 11.93], [11.56, 12.12, 1.42], [11.13, 8.76, 11.86], [8.76, 10.86, 13.36], [7.09, 9.15, 8.74], [6.58, 6.84, 5.69], [0.48, 14.0, 6.79], [6.71, 3.6, 0.62], [6.56, 0.96, 10.43], [13.34, 13.98, 13.14], [4.83, 4.88, 3.22], [10.36, 5.19, 8.94], [6.73, 9.93, 2.12], [5.64, 12.14, 13.36], [8.07, 7.24, 13.42], [2.96, 6.06, 5.84], [7.68, 1.8, 0.39], [9.49, 3.26, 11.59], [3.27, 2.19, 1.29], [3.06, 9.58, 13.94]], "Se": [[10.86, 8.71, 1.52], [3.98, 3.17, 11.59], [5.33, 5.9, 9.19], [2.44, 12.82, 1.44], [5.37, 8.24, 2.49], [10.88, 13.34, 6.04], [5.15, 1.21, 12.11], [3.4, 11.53, 3.15], [13.31, 5.82, 6.46], [0.26, 9.88, 11.19], [10.91, 5.37, 13.61], [0.48, 9.82, 5.63], [4.19, 9.47, 6.42], [6.27, 8.31, 12.66], [8.3, 12.93, 2.49], [0.01, 9.11, 3.46]]}}, "density": {"method": "The volume that VASP's r²SCAN+rVV10 gave after the learned potential's quench.", "known_error": "It was about 4% under the measured density in 32 chalcogenide glasses and films.", "g_per_cm3": 3.05}, "thermal_conductivity": {"method": "Calculated by the harmonic theory of Allen and Feldman, in r²SCAN+rVV10 without spin, by our plane-wave PAW DFT code. That relaxed the cell's atoms again at its volume, to 0.003 eV/Å, and found its force constants by perturbation theory, at 300 eV and Γ. They were interpolated to 4×4×4 wavevectors, with the long-ranged forces of the Born charges. A mode's diffusivity sums its couplings to the others by the heat flux, and we gave that sum's delta function a Gaussian's standard deviation of 0.58 meV, which is four spacings of the lower half of the modes. The modes have Bose–Einstein statistics, and the structure is frozen at every temperature. Anharmonicity, the long free paths of sound waves, any electrons' heat and a film's interfaces are left out.", "known_error": "It usually reads low, and it failed its check on changes. For about 35 chalcogenide glasses and films at room temperature, it gave a median of about 0.75 of the measured value, and 0.6 to 1.15 for eight in ten. Most bulk selenides read about 0.7, as did Ge₂Sb₂Te₅, the best-measured film, while one laboratory's films and two Te-rich glasses mostly read high. It followed the changes among bulk Ge–Ga–Se glasses, but among like tellurides it did worse than assuming none. Other temperatures are unchecked, and many such glasses soften or crystallise below 600 K.", "at_300_k_w_per_m_k": 0.166, "along_x_y_and_z_at_300_k_w_per_m_k": [0.198, 0.12, 0.179], "by_temperature_w_per_m_k": {"100 K": 0.135, "150 K": 0.15, "200 K": 0.158, "250 K": 0.163, "300 K": 0.166, "400 K": 0.169, "500 K": 0.17, "600 K": 0.171}}, "dielectric_response": {"method": "Perturbation theory in r²SCAN+rVV10 by our DFT code, on one shifted k-point, with the ions' part from the harmonic modes at Γ. One soft mode can dominate that part in a cell.", "known_error": "These weren't checked against measurements, and defect levels in a quenched cell's gap can inflate them. In 99 chalcogenide cells the electronic constant was a median 6% above that of a method in VASP, and the static one 9%.", "electronic_dielectric_constant": 4.83, "static_dielectric_constant": 6.19, "mean_born_charges_e": {"Ge": 2.41, "S": -1.05, "Se": -0.53}}, "run_times": ["r²SCAN+rVV10 relaxation, perturbation theory with a field and Allen–Feldman sums in our DFT code (100 atoms): 631 s on 16 vCPUs (AMD EPYC)."]}